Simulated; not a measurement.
{"formula": "Rb3HgNi2F9", "space_group": "P-3m1", "property": "band gap", "method": {"name": "HSE06, without phonons or spin–orbit coupling, but for the values that name the coupling", "program": "dft", "known_error": "In our tests on 44 magnetic insulators of 3d metals, HSE06 missed the measured gap, mostly an edge of absorption, by 0.7 eV on average, and was usually too wide."}, "notes": ["Excitations within a partly filled d shell can absorb light far below this gap.", "That is with the moments along c, and is only an estimate, since a magnet's band edges may be other states in the two methods.", "The remaining notes are on the crystal's structure and ground state.", "r²SCAN+U can choose the wrong magnetic order, or give one to a crystal that really has none."], "structure": {"cell": {"a": 5.948, "c": 7.353}, "sites": [["Rb", "1a", 0, 0, 0], ["Rb", "2d", "1/3", "2/3", 0.3297], ["Hg", "1b", 0, 0, 0.5], ["Ni", "2d", "1/3", "2/3", 0.8482], ["F", "3e", 0.5, 0, 0], ["F", "6i", 0.1773, 0.8227, 0.6857]], "relaxed_in": "r²SCAN+U (U = 2.4 eV on Ni)", "starting_structure": "a calculated one from the Alexandria database"}, "values": {"band_gap_eV": 4.52, "gap_type": "indirect, but nearly direct", "valence_top_at": "L", "conduction_bottom_at": "Γ", "least_direct_gap_eV": 4.53, "least_direct_gap_at": "Γ", "band_gap_with_spin_orbit_eV": 4.46, "sizes_of_the_largest_moments_within_atomic_spheres_μB": {"Ni": 1.75}}, "ground_state": {"method": "r²SCAN+U", "program": "dft", "energy_above_hull_meV_per_atom": 2, "band_gap_eV": 3.35, "band_gap_with_spin_orbit_eV": 3.28, "magnetic_order": "antiferromagnetic"}, "notes_on_the_results": {"notes": ["The gap with spin–orbit coupling is HSE06's, less the 0.06 eV that the coupling takes from the gap in r²SCAN+U on this structure."]}, "run_times": {"this_property": ["HSE06 single point with band energies (15 atoms, 36 k-points, bands at 3 k-points, spin-polarised): 64 s on 16 vCPUs (Intel Xeon)."]}}